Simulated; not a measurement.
{"material": "amorphous SiO₂/largely crystalline HfO₂ with an oxide layer of 75% Sc and 25% Sm", "family": "dipole layers between amorphous silica and largely crystalline hafnia", "design": {"dopant": "Sm", "codopant": "Sc", "share": 75}, "added_cations_1e14_per_cm2": {"Sc": 5.44, "Sm": 1.81}, "method": "Learned potentials made this structure. NEP89 quenched the two films, and PET-MAD relaxed them, and then, with every mass set to 25 u, melted the middle of the stack at 5000 K, held it at 3200 K for 4.5 ps, cooled it to 1400 K in 9 ps and then to 100 K, and relaxed it. r²SCAN in our DFT code at 500 eV (PAW, Γ point, dipole correction) then relaxed it for up to 12 steps, towards 0.12 eV/Å. Atoms tagged 0 stayed where the potentials put them, and those tagged 2 moved as one body. The undoped stacks' and crystalline oxides' values were calculated beforehand in our DFT code, with the same PAW files. A threshold shift is the vacuum step of a blank, which is the same stack with a layer of HfO₂, less this stack's. The learned potential is poor for open 4f shells, so it melted Y in place of Sm, and only the DFT relaxation tells the two apart. There Sm is trivalent, with its 4f electrons held in the core, so their levels are left out of the gap.", "check_against_measurements": "This method missed its check: for six elements, differences between mean shifts were 0.32 V off, where 0.25 was allowed and predicting no change gives 0.44. That supports a large change's direction, and not its size. The other quantities are unchecked. Measured with Sc alone, in other stacks: −0.05 V for a whole film of its oxide, with fixed charge taken out (Adachi et al., ECS Transactions 11(4), 157, 2007). No measured shift was compared for Sm.", "limits": "There is no silicon channel, gate metal or fixed charge, and the layer was put at the interface by hand. The potentials have no explicit long-range electrostatics. PET-MAD's energies favour large dipoles more than r²SCAN's do, so it probably exaggerates differences between layers. The slab's free faces can set its gap. The melt's height is fixed by an assumed volume for each oxide, which the added thickness mostly repeats.", "note": "This is one small glass. Its step scatters from glass to glass by 0.6 to 1.2 V, depending on the layer, so only the mean of many is a prediction. A state's shares are as our DFT code divides it among the atoms, and another division would give other shares.", "caution": "Some of these results are doubtful; see the notes after them.", "zero_of_the_shifts": "The blank only adds HfO₂ to HfO₂, which should shift nothing, yet its vacuum step lies 0.26 ± 0.05 V from that of the stack with no layer, for an unknown cause. So the zero of these shifts is unsure by about that much, and those from the blank were mostly more negative than the measured ones. This layer's mean shift is negative from the blank and positive from the stack with no layer, so the calculation doesn't show which way it moves a threshold.", "threshold_shift_of_all_cells_V": {"mean": -0.193, "standard_error": 0.064, "cells": 128, "mean_from_the_stack_with_no_layer": 0.072}, "r2SCAN": {"vacuum_step_hafnia_less_silica_eV": -0.928, "slab_gap_eV": 4.058, "highest_filled_state_shares": {"O": 0.94, "Si": 0.03, "Hf": 0.0, "Sc": 0.02, "Sm": 0.01}, "lowest_empty_state_shares": {"O": 0.42, "Si": 0.01, "Hf": 0.54, "Sc": 0.03, "Sm": 0.0}, "threshold_shift_V": -0.664, "largest_force_left_eV_per_angstrom": 0.081, "dopants": {"Sc": {"effective_coordination_number": 4.64, "oxygen_bond_angstrom": 2.056, "share_of_its_oxygens_on_Si": 0.22, "share_of_its_oxygens_on_Hf": 0.78}, "Sm": {"effective_coordination_number": 5.66, "oxygen_bond_angstrom": 2.339, "share_of_its_oxygens_on_Si": 0.2, "share_of_its_oxygens_on_Hf": 0.7}}, "Si_O_Si_bridges": 42, "oxygens_on_one_Si": 12, "O_O_bonds": 0}, "structure_from_the_learned_potentials": {"cell_angstrom": [10.5, 10.5, 29.0], "elements": "O O O Si O O Si O O Si Si Si O O Si Si O Si O Si O Si Si Si O O Si O Si O O O Si Si O O Si O O Si O O Si O O O O O O O O O O Si O Si Si O O Si O O O O O O O O Si O O O O O O O Hf Hf Hf Hf Hf Hf O Hf O Hf O O O O Hf O Hf O O O Hf O O Hf O O O O O O Hf Hf O O O O Hf Hf O O O O O O O O O O Hf O O O O O Hf Hf Hf Hf O Hf O Hf O O O O O Hf O O O O O O Sc Sc O Sc Sc O O O Sc O Sm Sc Sm O", "tags": "10010000100000111011110111110010001010000100001011110011000110000111010121122221211111121222112222112211111121212121211121222121221122221212122111111111111111111111", "positions_angstrom": [[1.407, 7.256, 14.166], [1.394, 6.51, 7.496], [8.62, 4.161, 5.239], [2.322, 3.491, 16.808], [8.257, 10.079, 8.778], [5.277, 7.773, 5.711], [3.845, 8.242, 6.278], [9.301, 0.424, 6.677], [2.712, 9.06, 12.569], [4.896, 7.31, 8.989], [1.675, 0.043, 8.864], [8.517, 4.153, 8.367], [9.757, 8.275, 7.41], [2.667, 0.768, 7.827], [8.296, 0.018, 10.366], [6.852, 2.659, 11.148], [5.524, 2.117, 11.973], [6.628, 7.547, 6.564], [4.466, 6.036, 9.98], [2.186, 10.48, 12.06], [4.053, 1.862, 9.901], [6.647, 8.244, 10.969], [4.367, 3.67, 6.282], [2.758, 7.556, 13.283], [9.693, 10.419, 11.208], [9.661, 5.964, 11.811], [9.139, 6.409, 10.342], [2.843, 6.483, 12.034], [2.022, 5.938, 6.114], [6.277, 7.185, 8.131], [7.158, 9.756, 11.209], [3.202, 4.806, 6.147], [3.911, 0.792, 6.817], [8.727, 9.536, 7.328], [6.325, 3.056, 9.669], [3.847, 7.892, 7.882], [9.846, 0.84, 12.577], [3.892, 2.138, 5.859], [4.679, 3.568, 7.871], [0.535, 7.675, 8.217], [0.061, 2.708, 6.408], [7.516, 3.655, 12.212], [7.195, 4.681, 5.909], [7.486, 8.92, 6.497], [1.434, 8.998, 8.46], [0.747, 5.16, 5.397], [7.951, 7.489, 10.301], [3.81, 9.864, 6.036], [10.422, 7.009, 9.56], [7.924, 1.544, 10.76], [6.63, 0.507, 16.256], [3.113, 1.309, 12.343], [7.202, 4.192, 7.447], [10.064, 4.243, 6.058], [5.342, 8.473, 10.012], [4.015, 5.466, 11.516], [5.148, 2.332, 8.799], [7.341, 6.294, 5.848], [0.371, 0.977, 8.663], [3.953, 2.36, 11.433], [1.969, 0.016, 10.462], [2.702, 7.331, 5.524], [9.688, 4.899, 7.51], [8.979, 2.593, 8.483], [5.714, 4.137, 5.431], [9.663, 4.901, 14.392], [3.433, 3.893, 11.346], [8.541, 4.967, 9.761], [9.943, 1.676, 7.532], [5.0, 5.205, 12.759], [5.21, 1.019, 7.813], [3.168, 3.011, 18.145], [10.009, 0.923, 23.761], [10.132, 0.678, 16.37], [3.773, 7.791, 16.934], [1.26, 3.317, 21.745], [3.012, 4.734, 22.226], [1.26, 2.071, 23.333], [8.266, 7.316, 23.336], [8.043, 3.371, 19.554], [6.512, 4.735, 22.226], [1.385, 3.3, 19.591], [8.265, 7.86, 14.148], [6.873, 6.28, 17.177], [4.966, 10.007, 18.047], [3.291, 6.18, 17.834], [8.686, 0.628, 13.703], [8.271, 8.565, 21.754], [9.773, 7.078, 19.408], [1.261, 5.844, 21.946], [10.012, 9.98, 22.239], [1.263, 8.566, 21.753], [4.702, 8.753, 19.604], [0.997, 1.495, 19.25], [10.016, 8.612, 23.716], [3.011, 8.614, 23.709], [8.261, 2.069, 23.331], [3.009, 3.366, 23.701], [10.047, 4.278, 19.892], [9.359, 4.192, 12.652], [10.01, 3.365, 23.706], [4.76, 0.596, 21.942], [8.144, 4.726, 18.06], [8.396, 9.595, 17.987], [10.394, 8.676, 15.595], [2.995, 4.519, 20.104], [10.037, 5.66, 18.075], [4.832, 9.441, 16.08], [4.763, 5.848, 21.938], [6.623, 7.412, 18.923], [6.509, 3.365, 23.697], [1.146, 9.383, 17.994], [3.009, 9.982, 22.235], [8.252, 8.431, 19.643], [3.016, 6.171, 23.754], [0.958, 4.056, 17.662], [8.263, 0.592, 21.947], [8.62, 1.622, 18.84], [8.966, 6.571, 16.586], [3.073, 4.791, 16.168], [3.011, 0.926, 23.757], [10.173, 2.419, 12.352], [1.259, 0.594, 21.948], [4.758, 3.322, 21.743], [6.511, 9.983, 22.235], [3.033, 9.716, 20.154], [6.513, 6.172, 23.754], [5.111, 5.22, 18.044], [8.267, 3.316, 21.745], [8.264, 5.845, 21.942], [9.849, 6.916, 14.678], [4.828, 3.749, 19.428], [4.76, 2.072, 23.327], [4.764, 7.318, 23.333], [10.012, 6.17, 23.759], [10.013, 4.732, 22.231], [6.566, 9.775, 20.115], [1.263, 7.317, 23.337], [6.195, 5.697, 15.394], [6.514, 8.614, 23.706], [6.459, 8.124, 16.245], [4.762, 8.57, 21.75], [6.509, 0.925, 23.755], [10.187, 0.32, 18.354], [1.955, 2.422, 15.706], [5.165, 2.8, 14.772], [9.998, 9.662, 20.122], [6.506, 4.578, 20.198], [2.804, 9.979, 15.654], [1.307, 6.664, 17.555], [1.429, 8.422, 19.683], [4.692, 4.608, 14.664], [6.203, 7.459, 12.237], [6.112, 7.47, 14.134], [1.252, 0.701, 15.254], [5.658, 9.7, 14.256], [3.268, 7.247, 19.531], [4.028, 7.46, 14.279], [1.704, 8.377, 16.331], [0.866, 0.282, 13.088], [8.391, 9.608, 15.643], [6.769, 0.552, 18.274], [6.351, 1.242, 14.112], [6.166, 2.356, 18.988]]}, "structure_after_r2SCAN": {"cell_angstrom": [10.5, 10.5, 29.0], "elements": "O O O Si O O Si O O Si Si Si O O Si Si O Si O Si O Si Si Si O O Si O Si O O O Si Si O O Si O O Si O O Si O O O O O O O O O O Si O Si Si O O Si O O O O O O O O Si O O O O O O O Hf Hf Hf Hf Hf Hf O Hf O Hf O O O O Hf O Hf O O O Hf O O Hf O O O O O O Hf Hf O O O O Hf Hf O O O O O O O O O O Hf O O O O O Hf Hf Hf Hf O Hf O Hf O O O O O Hf O O O O O O Sc Sc O Sc Sc O O O Sc O Sm Sc Sm O", "tags": "10010000100000111011110111110010001010000100001011110011000110000111010121122221211111121222112222112211111121212121211121222121221122221212122111111111111111111111", "positions_angstrom": [[1.618, 7.265, 14.042], [1.394, 6.51, 7.496], [8.62, 4.161, 5.239], [2.686, 3.846, 16.668], [8.257, 10.079, 8.778], [5.277, 7.773, 5.711], [3.845, 8.242, 6.278], [9.301, 0.424, 6.677], [2.86, 9.077, 12.512], [4.896, 7.31, 8.989], [1.675, 0.043, 8.864], [8.517, 4.153, 8.367], [9.757, 8.275, 7.41], [2.667, 0.768, 7.827], [8.293, 0.023, 10.363], [6.834, 2.714, 11.134], [5.483, 2.254, 11.953], [6.628, 7.547, 6.564], [4.431, 5.97, 9.82], [2.286, 10.479, 12.022], [4.072, 1.835, 9.894], [6.749, 8.156, 10.948], [4.367, 3.67, 6.282], [2.941, 7.529, 13.134], [9.736, 10.538, 11.128], [9.659, 6.055, 11.805], [9.172, 6.404, 10.304], [2.895, 6.492, 11.863], [2.022, 5.938, 6.114], [6.277, 7.185, 8.131], [7.257, 9.661, 11.225], [3.202, 4.806, 6.147], [3.911, 0.792, 6.817], [8.727, 9.536, 7.328], [6.314, 3.114, 9.654], [3.847, 7.892, 7.882], [9.997, 0.983, 12.454], [3.892, 2.138, 5.859], [4.679, 3.568, 7.871], [0.535, 7.675, 8.217], [0.061, 2.708, 6.408], [7.599, 3.571, 12.266], [7.195, 4.681, 5.909], [7.486, 8.92, 6.497], [1.434, 8.998, 8.46], [0.747, 5.16, 5.397], [7.997, 7.472, 10.129], [3.81, 9.864, 6.036], [10.478, 6.976, 9.556], [7.797, 1.508, 10.744], [6.852, 0.815, 16.18], [3.161, 1.332, 12.346], [7.202, 4.192, 7.447], [10.064, 4.243, 6.058], [5.361, 8.382, 10.101], [3.99, 5.405, 11.335], [5.148, 2.332, 8.799], [7.341, 6.294, 5.848], [0.371, 0.977, 8.663], [3.927, 2.406, 11.395], [2.03, 0.025, 10.438], [2.702, 7.331, 5.524], [9.688, 4.899, 7.51], [8.979, 2.593, 8.483], [5.714, 4.137, 5.431], [9.801, 5.006, 14.309], [3.288, 3.88, 11.209], [8.586, 4.931, 9.785], [9.943, 1.676, 7.532], [5.077, 5.077, 12.446], [5.21, 1.019, 7.813], [3.536, 3.382, 18.006], [10.418, 1.304, 23.631], [10.565, 0.943, 16.187], [4.081, 8.104, 16.668], [1.669, 3.697, 21.615], [3.421, 5.114, 22.097], [1.668, 2.452, 23.203], [8.674, 7.696, 23.206], [8.425, 3.72, 19.43], [6.92, 5.115, 22.096], [1.774, 3.67, 19.451], [8.526, 8.093, 14.001], [7.192, 6.587, 17.044], [5.312, 10.338, 18.004], [3.64, 6.532, 17.659], [8.881, 0.876, 13.615], [8.68, 8.946, 21.624], [10.082, 7.41, 19.261], [1.67, 6.225, 21.816], [10.421, 10.36, 22.109], [1.672, 8.946, 21.623], [5.143, 9.068, 19.52], [1.348, 1.875, 19.108], [10.424, 8.992, 23.586], [3.42, 8.994, 23.579], [8.67, 2.449, 23.201], [3.418, 3.747, 23.572], [10.436, 4.646, 19.752], [9.441, 4.262, 12.611], [10.419, 3.745, 23.577], [5.169, 0.976, 21.812], [8.492, 5.045, 17.939], [8.765, 9.965, 17.871], [10.696, 8.82, 15.416], [3.392, 4.897, 19.972], [10.38, 5.994, 17.95], [5.142, 9.82, 16.056], [5.172, 6.229, 21.808], [6.985, 7.786, 18.811], [6.917, 3.746, 23.567], [1.506, 9.726, 17.855], [3.418, 10.362, 22.105], [8.642, 8.798, 19.519], [3.425, 6.552, 23.625], [1.318, 4.405, 17.517], [8.672, 0.972, 21.817], [8.986, 1.996, 18.632], [9.272, 6.839, 16.442], [3.403, 5.161, 16.033], [3.419, 1.306, 23.628], [10.355, 2.547, 12.175], [1.668, 0.974, 21.818], [5.167, 3.702, 21.613], [6.919, 10.363, 22.105], [3.446, 10.071, 20.037], [6.921, 6.552, 23.624], [5.472, 5.59, 17.908], [8.676, 3.697, 21.615], [8.672, 6.225, 21.813], [10.072, 7.074, 14.517], [5.222, 4.128, 19.311], [5.168, 2.452, 23.197], [5.173, 7.698, 23.203], [10.42, 6.55, 23.629], [10.421, 5.112, 22.101], [6.983, 10.159, 19.998], [1.672, 7.697, 23.207], [6.504, 6.045, 15.246], [6.922, 8.994, 23.577], [6.754, 8.448, 16.17], [5.171, 8.951, 21.621], [6.917, 1.306, 23.625], [10.56, 0.682, 18.203], [2.302, 2.791, 15.557], [5.383, 3.218, 14.806], [10.394, 10.038, 19.98], [6.897, 4.956, 20.065], [3.115, 10.305, 15.509], [1.653, 7.017, 17.476], [1.878, 8.826, 19.559], [4.941, 5.03, 14.46], [6.499, 7.308, 12.23], [6.38, 7.834, 14.07], [1.642, 1.07, 15.049], [5.862, 9.927, 14.177], [3.688, 7.629, 19.34], [4.278, 7.321, 14.004], [1.976, 8.696, 16.201], [0.959, 0.333, 12.993], [8.717, 9.882, 15.497], [7.132, 0.91, 18.189], [6.557, 1.642, 14.062], [6.543, 2.708, 18.918]]}, "notes_on_the_results": {"known_limit": "Where our DFT code holds a lanthanide's 4f shell in the core, it uses pslibrary's PAW files with an added f projector. That projector was set by agreement with VASP, so a repeat in VASP isn't wholly independent. "}, "run_times": ["melt and quench of 2 cells with the learned potential PET-MAD, 64 runs (164 atoms): 2,531 to 5,647 s each on 4 vCPUs (AMD EPYC, Intel Xeon).", "r²SCAN relaxation in our DFT code, 128 runs (164 atoms): 131 to 772 s each on 16 vCPUs (AMD EPYC, Intel Xeon).", "HSE06 single point in our DFT code, 4 runs (164 atoms): 539 to 1,003 s each on 16 vCPUs (AMD EPYC, Intel Xeon)."]}